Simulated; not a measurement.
{"formula": "Sr2Rh4Ga3Sn", "space_group": "P-4m2", "property": "optical response and colour of a metal", "method": {"name": "r²SCAN", "program": "dft", "known_error": "In our tests on 21 metals, its reflectance near 633 nm missed the measured one by 4 percentage points in the median, but by 19 to 28 in copper, TiN and AuAl₂, and in an earlier test by 38 in VN."}, "notes": ["The spectrum is that of independent particles, without local fields or spin–orbit coupling. The free electrons' damping isn't calculated, but taken as 0.1 eV. The transitions between bands are smeared by 0.1 eV, and their lifetimes, which would smooth peaks and dips, are left out.", "A reflectance is a flat surface's at normal incidence, and the colour is that of its mirror reflection in daylight. They and ε are means over polarisations. The film is free-standing and has that mean ε, and the sunlight is AM1.5G. The sphere is far smaller than the wavelength, and a value for a range is a mean over photon energy.", "The lowest plasmon is taken as the first energy at which ε₁ rises through zero with an ε₂ under 2, or under 5 if that zero is sharp. The strongest peak of energy loss can lie far higher. Over 8 eV ε₁ often grazes zero, so the plasmon can be many eV wide, and another zero could have counted. Its energy hasn't been tested against measurement."], "values": {"unscreened_plasma_energy_of_free_electrons_eV": 3.85, "least_unscreened_plasma_energy_over_polarisations_eV": 2.81, "polarisation_of_plasmon_and_onset": "across c", "lowest_plasmon_eV": 12.52, "interband_onset_eV": null, "reflectance_percent": {"450 nm": 54, "550 nm": 60, "633 nm": 59, "650 nm": 59}, "permittivity_at_633_nm": {"ε1": -5.8, "ε2": 17}, "interband_ε2": {"0.5 eV": 78, "0.75 eV": 43, "1 eV": 36, "1.25 eV": 32, "1.5 eV": 23, "2 eV": 16, "3 eV": 7.8, "5 eV": 3.8}, "plasmonic_quality_−ε1/ε2_at_633_nm": 0.35, "colour_CIELAB": {"L*": 81, "a*": -2, "b*": 4, "C*": 5}, "sunlight_absorbed_by_an_opaque_piece_percent": 37, "daylight_through_a_10_nm_film_percent": 29, "width_of_hyperbolic_range_eV": 0.0, "absorption_of_a_small_sphere_in_water_um2_per_um3": {"400 to 700 nm": 24, "700 to 1350 nm": 5.4}, "mean_interband_ε2_from_800_to_2500_nm": 39}, "structure": {"cell": {"a": 4.404, "c": 10.199}, "sites": [["Sr", "2g", 0, 0.5, 0.2331], ["Rh", "1a", 0, 0, 0], ["Rh", "1b", 0.5, 0.5, 0], ["Rh", "2g", 0, 0.5, 0.6341], ["Ga", "1c", 0.5, 0.5, 0.5], ["Ga", "2g", 0, 0.5, 0.8848], ["Sn", "1d", 0, 0, 0.5]], "relaxed_in": "r²SCAN", "starting_structure": "a calculated one from the Alexandria database"}, "ground_state": {"method": "r²SCAN", "program": "dft", "energy_above_hull_meV_per_atom": 49, "magnetic_order": "none"}, "notes_on_the_results": {"notes": ["The free electrons' plasma energy is 3.85 eV (4.3 across c and 2.8 along c). The plasmon is given for light polarised across c, where the crystal conducts best. That polarisation's ε₁ first rises through zero at 5.00 eV, but with an ε₂ of 3.3 that is too damped to count as a plasmon. With such a loss a zero counts only if its width is under a fifth of its energy, and this one's width is 1.71 eV. The lowest zero that is sharp, or has little loss, is the plasmon at 12.52 eV.", "For light polarised across c, the ε₂ of the transitions between bands is already over 1 at 0.3 eV, the lowest energy that is looked at, so no onset is given. A clear window, in which it stays under 1 just above the plasmon, is looked for only where the plasmon lies under 5 eV.", "At 633 nm, depending on the polarisation, it reflects 57% across c and 63% along c, a contrast of 6 points.", "Between 0.5 and 5 eV, a small sphere of it in water absorbs with its most prominent peak at 4.70 eV, where its cross-section for each volume is 84 μm² per μm³ and ε is −1.0 + 3.9i for the polarisation that absorbs most. The sphere's plasmon needs ε₁ near −3.5 and a small ε₂.", "From 4.44 eV to 5.00 eV, ε₁ is negative for one polarisation and positive for another, and that is the widest of several such stretches. But to count as hyperbolic it has to be larger in size than ε₂ in both, and no such range is 0.05 eV wide. Within that stretch it comes nearest at 4.82 eV, where ε is −0.63 + 3.6i across c and 0.67 + 3.9i along c."]}, "run_times": {"this_property": ["r²SCAN single point with independent-particle optics (10 atoms, 294 k-points, 147-point k-mesh for the optics, 162 bands, k·p interpolation between the k-points): 2.0 min on 4 vCPUs (AMD EPYC)."]}}